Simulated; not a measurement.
{"formula": "Ag2TeSeS2", "space_group": "Cc", "property": "electric field gradients and quadrupole couplings", "method": {"name": "r²SCAN+rVV10", "program": "dft", "known_error": "In our tests on 74 crystals, 83 quadrupole couplings of various elements lay typically 10% from the measured ones, and within 25% four times in five, though small ones can be far off."}, "notes": ["The gradients are for atoms at rest. Vzz is the tensor's principal value of largest size. A coupling is the size of eQVzz/h, for the isotope's tabulated quadrupole moment Q (Stone, IAEA, INDC(NDS)-0833, 2021). A site's number counts its element's sites in the structure's order.", "Spin–orbit coupling is left out, which can move the gradients at and beside Te. In our tests it moved some heavy elements' by next to nothing, and Bi's in Bi₂Se₃ by over half.", "The remaining notes are on the crystal's structure and ground state.", "r²SCAN+rVV10 puts Cu's and Ag's filled d levels too high, so such a compound's gap is typically 0.6 to 1.1 eV too narrow, and can close."], "caution": "Some of these results are doubtful; see the notes after them.", "structure": {"cell": {"a": 6.896, "b": 11.611, "c": 7.983, "beta": 118.52}, "sites": [["Ag", "4a", 0, 0.0183, 0], ["Ag", "4a", 0.049, 0.2982, 0.5391], ["Te", "4a", 0.0299, 0.3433, 0.0321], ["Se", "4a", 0.4427, 0.019, 0.1672], ["S", "4a", 0.4239, 0.3709, 0.1944], ["S", "4a", 0.486, 0.3003, 0.7294]], "relaxed_in": "r²SCAN+rVV10", "starting_structure": "a calculated one from the Open Quantum Materials Database"}, "values": {"sites": {"Ag1": {"Vzz_1e21_V_per_m2": -7.43, "asymmetry": 0.9}, "Ag2": {"Vzz_1e21_V_per_m2": -5.96, "asymmetry": 0.48}, "Te": {"Vzz_1e21_V_per_m2": -28.7, "asymmetry": 0.35}, "Se": {"Vzz_1e21_V_per_m2": 43.2, "asymmetry": 0.14}, "S1": {"Vzz_1e21_V_per_m2": 16.3, "asymmetry": 0.29, "Vzz_axis": "towards a neighbouring Te", "isotope": "33S", "quadrupole_coupling_size_MHz": 27.3, "highest_NQR_line_MHz": 13.9}, "S2": {"Vzz_1e21_V_per_m2": 17.3, "asymmetry": 0.13, "Vzz_axis": "towards a neighbouring Te", "isotope": "33S", "quadrupole_coupling_size_MHz": 29.0, "highest_NQR_line_MHz": 14.5}}}, "ground_state": {"method": "r²SCAN+rVV10", "program": "dft", "energy_above_hull_meV_per_atom": 16, "magnetic_order": "none"}, "notes_on_the_results": {"notes": ["By Löwdin's projections, S1's p orbital along the axis of Vzz holds 1.24 electrons, and the two across it 1.74 each on average; S2's p orbital along the axis of Vzz holds 1.24 electrons, and the two across it 1.75 each on average. These counts move charge from anions to cations, so they compare only between sites with like neighbours, and to about 0.03 electron. In our tests such counts followed large changes of a gradient, but not always those of about 10%.", "Where the asymmetry is near 1, Vzz's sign and axis say little.", "The remaining notes are on the crystal's structure and ground state.", "Another structure of this formula, one from OQMD in space group Cc too but with its atoms arranged differently, lies 12 meV per atom below the crystal."]}, "run_times": {"this_property": ["r²SCAN+rVV10 single point with electric field gradients (12 atoms, 160 k-points): 16 s on 16 vCPUs (AMD EPYC).", "r²SCAN+rVV10 single point (12 atoms, 160 k-points): 25 s on 16 vCPUs (AMD EPYC).", "Together these used 11 vCPU-minutes."]}}